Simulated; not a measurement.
{"formula": "Yb2RuH6", "space_group": "Fm-3m", "property": "band gap", "method": {"name": "HSE06, without phonons or spin–orbit coupling, but for the values that name the coupling", "program": "dft", "known_error": "In our tests on two compounds of divalent ytterbium, HSE06's gap without spin–orbit coupling was 0.3 and 0.85 eV narrower than the measured one."}, "notes": ["In our tests on eight semiconductors of Ru or Ir, HSE06's gaps were 0.3 eV wider than measured on average, and r²SCAN's were the nearer in six.", "HSE06's band edges were sought on its k-mesh, at points where the ground state's bands lie at or near their edges, and where its own levels pointed to a narrower gap. So a place that symmetry doesn't fix is usually taken from those bands, and is only rough.", "The change that spin–orbit coupling makes to the gap is from HSE06 made self-consistent with it.", "HSE06 puts ytterbium's filled 4f levels too high, so a gap that starts from them is too narrow, and far too narrow with the coupling.", "Coordinates of k are in the reciprocal axes of the conventional cell.", "The remaining notes are on the crystal's structure and ground state.", "r²SCAN binds trivalent Yb too weakly, by about 0.6 eV for each Yb atom beyond its usual error, and divalent YbCl₂ by 0.4, in our tests against measurement."], "caution": "The crystal's structure or ground state is in some doubt; see the notes after the results.", "structure": {"cell": {"a": 7.127}, "sites": [["Yb", "8c", 0.25, 0.25, 0.25], ["Ru", "4a", 0, 0, 0], ["H", "24e", 0.2407, 0, 0]], "relaxed_in": "r²SCAN", "starting_structure": "a calculated one from the Materials Project"}, "values": {"band_gap_eV": 1.62, "gap_type": "indirect, but nearly direct", "valence_top_at": "near k = (0.62, 0.62, 0)", "conduction_bottom_at": "X", "least_direct_gap_eV": 1.65, "least_direct_gap_at": "X", "band_gap_with_spin_orbit_eV": 1.07, "gap_type_with_spin_orbit": "direct", "valence_top_with_spin_orbit_at": "X", "least_direct_gap_with_spin_orbit_eV": 1.07}, "ground_state": {"method": "r²SCAN", "program": "dft", "energy_above_hull_meV_per_atom": 0, "band_gap_eV": 0.0, "band_gap_with_spin_orbit_eV": 0.0, "magnetic_order": "none"}, "notes_on_the_results": {"notes": ["The structure was relaxed as a metal's, since r²SCAN leaves it no gap.", "The remaining notes are on the crystal's structure and ground state.", "r²SCAN puts ytterbium's filled 4f states too high, which often closes a gap. In that functional the crystal's electrons nearly fill whole bands, so the real one may well be a semiconductor.", "Spin–orbit coupling takes the ground state's density of states at the Fermi level from 0.32 to 1.13 per eV per atom. So large a change may come from a sharp peak, and is then unreliable."]}, "run_times": {"this_property": ["HSE06 single point with band energies (9 atoms, 6×6×6 k-mesh, bands at 2 k-points): 23 s on 16 vCPUs (AMD EPYC).", "r²SCAN+SOC single point with band energies (9 atoms, 7×7×7 k-mesh, with a search for the band edges over many further k-points): 24 s on 16 vCPUs (AMD EPYC).", "HSE06+SOC single point with band energies (9 atoms, 6×6×6 k-mesh, bands at 2 k-points): 2.2 min on 16 vCPUs (AMD EPYC).", "Together these used 49 vCPU-minutes."]}}